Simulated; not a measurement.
{"formula": "Ag2MgP2S6", "space_group": "C2/c", "property": "Seebeck coefficient against doping and temperature", "of": {"carriers": "holes"}, "method": {"name": "Boltzmann equation at a constant relaxation time, on HSE06's bands with spin–orbit coupling, as our own script fitted them to its levels and r²SCAN's", "program": "The DFT code and BoltzTraP2 26.3.1", "known_error": "In our only tests with gaps over 1 eV in r²SCAN, on three oxides and TiCoSb, whose gaps reach 2.2 eV, it fell short of all 14 measured coefficients, typically by a third. Our checks add no k-points between the lines that a note describes, so a value can occasionally be off by several times what they show, above all where many bands cross near an edge, as in a supercell."}, "notes": ["Each mass is that of one parabolic band with as many holes and the same conductivity or Seebeck coefficient.", "The values without an axis are for grains of all orientations side by side. In so low a symmetry the axes are the conductivity's principal ones, which are found anew at each doping and temperature.", "While one sign of carrier conducts, the coefficient depends on how the relaxation time changes with energy, and not on its length. The second set of values has scattering in proportion to the density of states, which in doped crystals missed measurements by more, nearly always falling short, and sometimes had the wrong sign.", "Doping only moves the Fermi level in the static crystal's bands, which is crude at 10²¹ per cm³. Phonon drag and polarons are left out, and whether the crystal can be so doped or so heated isn't calculated.", "The remaining notes are on the crystal's structure and ground state.", "r²SCAN+rVV10 puts Cu's and Ag's filled d levels too high, so such a compound's gap is typically 0.6 to 1.1 eV too narrow, and can close."], "caution": "Some of these results are doubtful; see the notes after them.", "structure": {"cell": {"a": 6.327, "b": 10.947, "c": 13.342, "beta": 98.81}, "sites": [["Ag", "8f", 0.0412, 0.0821, 0.3651], ["Mg", "4e", 0, 0.4176, 0.25], ["P", "8f", 0.0302, 0.2507, 0.835], ["S", "8f", 0.0648, 0.4168, 0.6198], ["S", "8f", 0.1483, 0.1125, 0.618], ["S", "8f", 0.1508, 0.2768, 0.1226]], "relaxed_in": "r²SCAN+rVV10", "starting_structure": "a calculated one from the Alexandria database"}, "values": {"net_doping_per_cm3": [1e+18, 1e+19, 1e+20, 1e+21], "seebeck_coefficient_microvolt_per_K": {"300 K": [592, 396, 216, 91], "600 K": [716, 518, 324, 151], "900 K": [772, 574, 376, 188]}, "seebeck_coefficient_with_scattering_by_density_of_states_microvolt_per_K": {"300 K": [506, 310, 130, 39], "600 K": [623, 425, 234, 81], "900 K": [692, 494, 298, 122]}, "seebeck_coefficient_by_axis_microvolt_per_K": {"best conducting": {"300 K": [590, 393, 212, 88], "600 K": [711, 513, 319, 147], "900 K": [767, 569, 372, 184]}, "second": {"300 K": [615, 419, 238, 98], "600 K": [731, 533, 338, 157], "900 K": [780, 582, 384, 193]}, "third": {"300 K": [544, 347, 163, 66], "600 K": [672, 474, 283, 140], "900 K": [756, 558, 363, 192]}}, "conductivity_over_relaxation_time_1e18_per_ohm_m_s": {"300 K": [0.022, 0.22, 2.1, 17], "600 K": [0.017, 0.17, 1.7, 14], "900 K": [0.014, 0.14, 1.4, 12]}, "conductivity_over_relaxation_time_by_axis_1e18_per_ohm_m_s": {"best conducting": {"300 K": [0.036, 0.36, 3.4, 26], "600 K": [0.027, 0.27, 2.6, 22], "900 K": [0.021, 0.21, 2.1, 19]}, "second": {"300 K": [0.022, 0.22, 2.2, 21], "600 K": [0.02, 0.2, 2.0, 19], "900 K": [0.017, 0.17, 1.7, 16]}, "third": {"300 K": [0.0083, 0.082, 0.67, 2.9], "600 K": [0.0042, 0.042, 0.39, 2.7], "900 K": [0.003, 0.029, 0.29, 2.4]}}, "fermi_level_below_the_valence_band_top_eV": {"300 K": [-0.11, -0.05, 0.02, 0.13], "600 K": [-0.29, -0.17, -0.05, 0.1], "900 K": [-0.51, -0.33, -0.15, 0.06]}, "conductivity_mass_in_electron_masses": {"300 K": [1.3, 1.3, 1.4, 1.7], "600 K": [1.6, 1.6, 1.7, 1.9], "900 K": [2.0, 2.0, 2.1, 2.3]}, "seebeck_mass_in_electron_masses": {"300 K": [2.2, 2.2, 2.4, 3.2], "600 K": [2.8, 2.8, 2.9, 3.1], "900 K": [2.9, 2.9, 2.9, 2.9]}, "highest_power_factor_over_relaxation_time_1e10_W_per_m_K2_s": {"300 K": 14, "600 K": 33, "900 K": 43}, "doping_at_that_power_factor_per_cm3": {"300 K": 7e+20, "600 K": 1e+21, "900 K": 1e+21}, "seebeck_coefficient_at_that_power_factor_microvolt_per_K": {"300 K": 106, "600 K": 154, "900 K": 188}, "gap_of_these_bands_eV": 3.55}, "ground_state": {"method": "r²SCAN+rVV10", "program": "dft", "energy_above_hull_meV_per_atom": 0, "magnetic_order": "none"}, "notes_on_the_results": {"notes": ["The bands are r²SCAN's, corrected by a fit to HSE06's own levels at 48 k-points. Near the edges the fit misses a point that is left out of it by about 11 meV, on average.", "The bands have a gap of 3.55 eV, against a gap of 2.93 eV in r²SCAN with spin–orbit coupling.", "The sums count the calculated bands' states within 1.2 eV of the band edges, with BoltzTraP2's limit on the Fermi function's argument (fd._FD_XMAX) set to 60. For the second set, our script finds the mean squared velocity at each energy in bins of 0.005 meV, on up to eight randomly shifted k-meshes.", "BoltzTraP2 interpolated the bands from 344 k-points that symmetry leaves distinct, and misses further points near the edges by about 3 meV. The crystal's lattice planes lie up to 13.2 Å apart, so each k-point near a band edge was put on a line of 12 across the zone, at right angles to those planes. As a check, the sums were repeated with lines of half as many, and with a Fourier series that is smoother from one line to the next, each time with other random shifts. That changes the given tables of Seebeck coefficients and conductivities by 5% or less, with a coefficient's size taken as at least 86 μV/K and at most 500.", "The highest power factor is sought among the dopings of 10¹⁷ to 10²¹ per cm³ that give the coefficient the carriers' own sign, and leave the Fermi level within 0.5 eV of the gap. At 900 K it is still rising at one of those limits."]}, "run_times": {"this_property": ["r²SCAN single point (22 atoms, 32 k-points): 13 s on 4 vCPUs (AMD EPYC).", "r²SCAN single point (22 atoms, 108 k-points): 11 s on 16 vCPUs (AMD EPYC).", "r²SCAN single point with band energies, 2 runs (22 atoms, 32 k-points): 10 s (bands at 31 k-points) and 16 s (bands at 82 k-points) on 16 vCPUs (AMD EPYC).", "r²SCAN+SOC single point with band energies, 5 runs (22 atoms, 32 k-points): from 19 s (bands at 6 k-points) to 2.0 min (bands at 61 k-points) on 16 vCPUs (Intel Xeon), summing to 5.8 min.", "Gaussian-process model of a hybrid's correction to the bands, 4 runs: 2 to 3 s each on 4 vCPUs (AMD EPYC), summing to 9 s.", "HSE06+SOC single point with band energies, 6 runs (22 atoms, 12 k-points, light settings): from 2.1 min to 3.5 min (both of those: bands at 6 k-points) on 32 vCPUs (Intel Xeon), summing to 17 min.", "r²SCAN+SOC single point with band energies, 3 runs (22 atoms, 32 k-points): from 2.4 min to 2.7 min (both of those: bands at 69 k-points) on 16 vCPUs (Intel Xeon), summing to 7.5 min.", "BoltzTraP2, band interpolation and Boltzmann transport, 3 runs (22 atoms, 21 bands): from 28 s (188 irreducible k-points) to 30 s (344 irreducible k-points) on 4 vCPUs (AMD EPYC), summing to 87 s.", "Together these used 13 vCPU-hours."]}}